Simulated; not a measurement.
{"title": "Ag dissolved in NbAl₃", "series": ["Ag in intermetallic compounds, on a host atom's site", "Guests in NbAl₃, on the Al site", "Guests in NbAl₃, on the Nb site"], "method": "Plane-wave PAW DFT in our DFT code, in a neutral periodic cell of the ideal crystal, of fixed size, at 0 K, with no zero-point energy or spin–orbit coupling. The learned potential PET-OMat-S 1.0 proposed starting structures, and gives none of the values. r²SCAN relaxed them with quicker settings: a 2×2×2 k-mesh, a smearing of 0.2 eV, coarser grids, larger cores for a host's late metals, and plane waves that fade out around 390 eV. r²SCAN's energies are single points at those structures, on a 6×6×5 mesh (interpolated from a coarser one) with that cutoff at 450 eV and a search for lower electronic and magnetic states, and are extrapolated from a smearing of 0.1 eV to none. PBEsol, RPBE and optB86b-vdW gave single points on the coarse mesh, with spin only where r²SCAN has moments and with those structures stretched to each one's own lattice, and take r²SCAN's correction for the mesh.", "definitions": "A solution energy is that of putting one guest atom in the crystal, and is positive where that costs energy. The guest comes from face-centred cubic Ag. A removed host atom goes to a reservoir at either of two limits. Each is where the host meets that pure element (body-centred cubic Nb; face-centred cubic Al) or, if that comes first, where the other element's vacancies cost nothing. Each method has its own limits, which are named as in r²SCAN. These are outer bounds, which ignore antisites, the host's other compounds and any that the guest would form. A relaxation volume is by how much the defect would swell the crystal at a fixed shape (which the bulk modulus also assumes), from the cell's pressure. The strain energy is roughly what that swelling would take off the solution energy, and hasn't been taken off. A route's highest saddle includes the making of any vacancy, and so is its activation energy in equilibrium, along its easiest direction. Routes and sites that aren't listed aren't compared, and may be lower.", "known_errors": "These solution energies haven't been checked against measurements. In compounds, activation energies were on average 51% off the measured ones, and 9 of 10 were too high. That misses our mark for the values. In tests, a final mesh 1.6 times as dense moved 9 solution energies by 0.03 eV on average (0.9% of their size, and 0.06 eV at most). Cells of twice the size moved 15 solution energies by 0.05 eV on average (1.4% of their size, and 0.19 eV at most). VASP in our DFT code's place moved 9 solution energies by 0.01 eV on average (0.3% of their size, and 0.03 eV at most).", "host": {"name": "NbAl₃", "structure": "TiAl₃ type", "space_group": "I4/mmm (139)", "r²SCAN lattice constants, Å": [3.835, 3.835, 8.579], "r²SCAN bulk modulus, GPa": 136, "supercell": "108 sites, at least 11.5 Å from their images", "formation energy, eV per atom": {"r²SCAN": -0.48, "PBEsol": -0.42, "RPBE": -0.42, "optB86b-vdW": -0.42}, "r²SCAN mean Bader charges, e": {"Nb": -0.58, "Al": 0.19}, "r²SCAN chemical potentials, in eV from the pure elements'": {"Nb-rich": {"Nb": 0.0, "Al": -0.64}, "Al-rich": {"Nb": -1.93, "Al": 0.0}}}, "sites": {"on the Nb site": {"solution energy, eV": {"against pure Nb": {"r²SCAN": 2.78, "PBEsol": 2.31, "RPBE": 2.38, "optB86b-vdW": 2.38}, "Nb-rich": {"r²SCAN": 2.78, "PBEsol": 2.31, "RPBE": 2.38, "optB86b-vdW": 2.38}, "Al-rich": {"r²SCAN": 0.85, "PBEsol": 0.61, "RPBE": 0.71, "optB86b-vdW": 0.7}}, "agreement": "r²SCAN, PBEsol, RPBE and optB86b-vdW put its value against pure Nb from 2.31 to 2.78 eV, a spread of 17% of r²SCAN's value.", "in r²SCAN": {"guest's nearest atoms' distances, Å": {"Al": [2.71, 2.72, 2.73, 2.73, 2.91, 2.91, 2.92, 2.92, 2.93, 2.93, 2.93, 2.93]}, "guest's Bader charge, e": -1.11, "guest's Bader volume, Å³": 21.7, "guest's moment, μB": 0.0, "relaxation volume, Å³": 3.0, "those distances in the perfect crystal, Å": {"Al": [2.71, 2.71, 2.71, 2.71, 2.88, 2.88, 2.88, 2.88, 2.88, 2.88, 2.88, 2.88]}, "guest's distance from the site, Å": 0.02, "largest move of a host atom, Å": 0.05, "strain energy of the fixed cell, eV": 0.0, "atoms around the guest (x y z from it, Å)": "Al -1.92 -1.91 0.00; Al 1.93 -1.91 0.00; Al -1.91 1.94 0.00; Al 1.93 1.94 0.00; Al 0.01 -1.95 2.16; Al 0.01 -1.95 -2.17; Al -1.96 0.01 2.16; Al -1.96 0.01 -2.16; Al 1.97 0.02 2.16; Al 1.97 0.02 -2.16; Al 0.01 1.98 2.16; Al 0.01 1.98 -2.16"}}, "on the Al site": {"solution energy, eV": {"against pure Al": {"r²SCAN": 1.21, "PBEsol": 0.86, "RPBE": 0.99, "optB86b-vdW": 0.93}, "Nb-rich": {"r²SCAN": 0.56, "PBEsol": 0.29, "RPBE": 0.43, "optB86b-vdW": 0.37}, "Al-rich": {"r²SCAN": 1.21, "PBEsol": 0.86, "RPBE": 0.99, "optB86b-vdW": 0.93}}, "agreement": "r²SCAN, PBEsol, RPBE and optB86b-vdW put its value against pure Al from 0.86 to 1.21 eV, a spread of 29% of r²SCAN's value.", "in r²SCAN": {"guest's nearest atoms' distances, Å": {"Al": [2.68, 2.69, 2.69, 2.69, 2.81, 2.81, 2.81, 2.82], "Nb": [2.95, 2.95, 2.95, 2.95]}, "guest's Bader charge, e": -1.45, "guest's Bader volume, Å³": 21.2, "guest's moment, μB": 0.0, "relaxation volume, Å³": 3.4, "those distances in the perfect crystal, Å": {"Al": [2.71, 2.71, 2.71, 2.71, 2.88, 2.88, 2.88, 2.88], "Nb": [2.88, 2.88, 2.88, 2.88]}, "guest's distance from the site, Å": 0.0, "largest move of a host atom, Å": 0.08, "strain energy of the fixed cell, eV": 0.0, "atoms around the guest (x y z from it, Å)": "Al -1.90 1.90 0.00; Al 1.90 1.90 0.00; Al 1.90 -1.90 0.00; Al -1.90 -1.90 0.00; Al 0.00 1.88 -2.09; Al 1.88 0.00 2.09; Al 0.00 -1.88 -2.09; Al -1.88 0.00 2.10; Nb 0.00 1.97 2.20; Nb 1.97 0.00 -2.20; Nb -1.97 0.00 -2.20; Nb 0.00 -1.97 2.20", "each Wyckoff site's energy over the lowest, with the quicker settings, eV": [["2b", 0.43], ["4d", 0.0]]}}}, "compared": {"Nb-rich": {"lowest of these sites": {"r²SCAN": "Al site", "PBEsol": "Al site", "RPBE": "Al site", "optB86b-vdW": "Al site"}, "each route's highest saddle over the guest on its lowest site, eV": {"by Al vacancies": {"r²SCAN": 3.45, "PBEsol": 3.37, "RPBE": 3.0, "optB86b-vdW": 3.17}}}, "Al-rich": {"lowest of these sites": {"r²SCAN": "Nb site", "PBEsol": "Nb site", "RPBE": "Nb site", "optB86b-vdW": "Nb site"}, "each route's highest saddle over the guest on its lowest site, eV": {"by Al vacancies": {"r²SCAN": 4.45, "PBEsol": 4.18, "RPBE": 3.83, "optB86b-vdW": 3.97}}}}, "run_times": ["r²SCAN relaxation of the perfect supercell, in our DFT code (108 atoms): 38 s on 16 vCPUs (AMD EPYC).", "r²SCAN single points at the full cutoff, on the fine mesh with a search for lower electronic states, and on the coarse mesh, in our DFT code, 3 runs (108 atoms): 27 to 29 s each on one H100.", "single points in PBEsol, RPBE, optB86b-vdW, in our DFT code, 3 runs (108 atoms): 9 to 17 s each on one H100.", "relaxations of a reference crystal or molecule in each functional, in our DFT code, 8 runs (1 to 4 atoms): 4 to 59 s each on 8 vCPUs (AMD EPYC, AMD EPYC 9755, Intel Xeon).", "a search for single sites' forms with the learned potential PET-OMat-S 1.0, which only proposes structures, 2 runs (108 atoms): 61 to 62 s each on 4 vCPUs (AMD EPYC, Intel Xeon).", "r²SCAN relaxations of one site, in our DFT code, 2 runs (108 atoms): 57 to 112 s each on 8 vCPUs (AMD EPYC 9755)."]}